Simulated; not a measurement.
{"formula": "Au2BiSb", "space_group": "Pmmn", "property": "Mössbauer parameters", "of": {"nucleus": "121Sb"}, "method": {"name": "r²SCAN+rVV10", "program": "dft", "known_error": "In our tests its isomer shifts missed 16 measured ones by 0.5 mm/s on average, and its quadrupole couplings missed 83 measured ones of various elements, three of them Sb's, by 10% in the median."}, "notes": ["The parameters are for atoms at rest. Velocities are for the γ ray of 37.13 keV. The coupling is eQVzz, for the ground level's tabulated quadrupole moment Q of −543 mb (Stone, IAEA, INDC(NDS)-0833, 2021).", "The isomer shift is against InSb, from the density at the nucleus by a straight line that is fitted to the measured shifts of 16 sites. In our tests that line put InSb itself at +0.47 mm/s, and not at zero. How well it ranks similar crystals hasn't been tested.", "Spin–orbit coupling is left out, which can move the gradients at and beside Au, Bi and Sb. In our tests it moved some heavy elements' by next to nothing, and Bi's in Bi₂Se₃ by over half."], "structure": {"origin_choice": 2, "cell": {"a": 4.481, "b": 5.564, "c": 7.772}, "sites": [["Au", "4e", 0.25, 0.5007, 0.2331], ["Bi", "2a", 0.25, 0.25, 0.5802], ["Sb", "2b", 0.25, 0.75, 0.9095]], "relaxed_in": "r²SCAN+rVV10", "starting_structure": "a calculated one from the Alexandria database"}, "values": {"sites": {"Sb": {"isomer_shift_mm_per_s": -2.41, "quadrupole_coupling_mm_per_s": 1.36, "Vzz_1e21_V_per_m2": -3.11, "asymmetry": 0.0, "Vzz_axis": "along b"}}}, "ground_state": {"method": "r²SCAN+rVV10", "program": "dft", "energy_above_hull_meV_per_atom": 29, "magnetic_order": "none"}, "notes_on_the_results": {"notes": ["By Löwdin's projections, Sb's valence shell holds 1.87 s and 3.46 p electrons, of which the p orbital along the axis of Vzz holds 1.16 electrons, and the two across it 1.15 each on average. These counts move charge from anions to cations, so they compare only between sites with like neighbours, and to about 0.03 electron. In our tests an imbalance of under 0.2 electron followed the gradient poorly. In a few test crystals an s electron was worth about −19 mm/s of shift, and a p electron +1."]}, "run_times": {"this_property": ["r²SCAN+rVV10 single point with electric field gradients, 2 runs (8 atoms): 19 s (980 k-points) and 25 s (2,080 k-points) on 16 vCPUs (AMD EPYC).", "r²SCAN+rVV10 single point (8 atoms, 480 k-points): 12 s on 16 vCPUs (AMD EPYC).", "Together these used 15 vCPU-minutes."]}}